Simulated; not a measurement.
{"formula": "KNiP3O9", "space_group": "R3", "property": "electric field gradients and quadrupole couplings", "method": {"name": "r²SCAN+U (U = 2.4 eV on Ni)", "program": "our DFT code", "known_error": "In our tests on 74 crystals, none a known magnet or with a U, 83 quadrupole couplings lay typically 10% from the measured ones, but small ones can be far off, and in four salts with nearly degenerate d orbitals Fe's Mössbauer splittings were mostly 1.6 to 3 times too large."}, "notes": ["The gradients are for atoms at rest. Vzz is the tensor's principal value of largest size. A coupling is the size of eQVzz/h, for the isotope's tabulated quadrupole moment Q (Stone, IAEA, INDC(NDS)-0833, 2021). A site's number counts its element's sites in the structure's order.", "The gradient at Ni is less sure than the known error says. In our repeats of gradients over 0.3 × 10²¹ V/m² that passed our other checks, our DFT code's and VASP's sizes differed by over a quarter at 17 of 48 sites of Ni and 12 of 44 of Ir, against 4% of all others.", "The gradients are those of the magnetic state, whose order, uneven filling of the orbitals or slight distortion can give a site a gradient or an asymmetry that the structure's symmetry forbids. Where it makes a site's atoms differ, the largest is given. An NQR line leaves out the hyperfine field of that order, which would split it.", "The remaining notes are on the crystal's structure and ground state.", "In our tests on oxides of divalent Mn or Ni, the gap in r²SCAN with a U was mostly too narrow, by up to 1.8 eV.", "r²SCAN+U can choose the wrong magnetic order, or give one to a crystal that really has none."], "caution": "The crystal's structure or ground state is in some doubt; see the notes after the results.", "structure": {"cell": {"a": 10.107, "c": 6.968}, "sites": [["K", "3a", 0, 0, 0], ["Ni", "3a", 0, 0, 0.4922], ["P", "9b", 0.1051, 0.7615, 0.3592], ["O", "9b", 0.0538, 0.7016, 0.5742], ["O", "9b", 0.0778, 0.89, 0.316], ["O", "9b", 0.1881, 0.0732, 0.6671]], "relaxed_in": "r²SCAN+U (U = 2.4 eV on Ni)", "starting_structure": "a measured one from the Crystallography Open Database"}, "values": {"sites": {"K": {"Vzz_1e21_V_per_m2": -2.78, "asymmetry": 0.0, "Vzz_axis": "along c", "isotope": "39K", "quadrupole_coupling_size_MHz": 4.06, "highest_NQR_line_MHz": 2.03}, "Ni": {"Vzz_1e21_V_per_m2": 0.14, "asymmetry": 0.0, "isotope": "61Ni", "quadrupole_coupling_size_MHz": 0.55, "highest_NQR_line_MHz": 0.275}, "P": {"Vzz_1e21_V_per_m2": -8.2, "asymmetry": 0.47}, "O1": {"Vzz_1e21_V_per_m2": 12.9, "asymmetry": 0.56, "isotope": "17O", "quadrupole_coupling_size_MHz": 8.01, "highest_NQR_line_MHz": 2.28}, "O2": {"Vzz_1e21_V_per_m2": 8.74, "asymmetry": 0.41, "isotope": "17O", "quadrupole_coupling_size_MHz": 5.41, "highest_NQR_line_MHz": 1.57}, "O3": {"Vzz_1e21_V_per_m2": 8.76, "asymmetry": 0.35, "isotope": "17O", "quadrupole_coupling_size_MHz": 5.42, "highest_NQR_line_MHz": 1.59}}}, "ground_state": {"method": "r²SCAN+U", "program": "our DFT code", "energy_above_hull_meV_per_atom": 0, "magnetic_order": "ferromagnetic", "kind_of_order_is_decided_in_this_method": false}, "notes_on_the_results": {"notes": ["The remaining notes are on the crystal's structure and ground state.", "The magnetic order is undecided, since the lowest states are too close to rank with confidence."]}, "run_times": {"this_property": ["Our DFT code, r²SCAN+U single point with electric field gradients (14 atoms, 256 k-points, spin-polarised): 55 s on 16 vCPUs (Intel Xeon)."]}}